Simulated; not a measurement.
{"formula": "LiTbSe2", "space_group": "R-3m", "property": "point defect", "of": {"defect": "Sm on Tb's site"}, "method": {"name": "HSE06 supercell at one k-point, with the atoms held where r²SCAN left them after a search in PBEsol, and corrected for its size, with the 4f electrons of Sm held in the core, as many as Sm³⁺ has", "program": "VASP 6.6.1, with our DFT code for the band gap and the permittivities, and pydefect 0.10.1 for the correction", "known_error": "This sort of defect wasn't checked systematically, but donors' levels deeper than 0.1 eV were 0.3 eV from measured ones on average, and anion vacancies' 0.5 eV; any level at which the 4f shell of Sm gains or loses an electron is missing, and so is any charge that needs one."}, "notes": ["Charges from +2 to −2 were calculated, in a supercell of 48 atoms whose images lie 10.7 Å apart. There, at one mean-value k-point, away from Γ, VASP relaxed 15 defect structures with PBEsol, and then, with r²SCAN, the best at each charge that the defect held. A relaxation stops, often at its first step in the second functional, once it is predicted to gain under 4 meV more in the first or 8 meV in the second, and that gain is counted. One that runs out of steps may have up to 50 meV left. The size correction (after Kumagai and Oba) uses a static permittivity of 17 to 21 by axis.", "The 4f electrons of Sm are held in the core, so any band edge, level or trapping that they would bring is left out.", "An electron that might trap itself beside it wasn't sought. Only the nearest neighbours are listed, so longer bonds may be left out.", "The remaining notes are on the crystal's structure and ground state.", "Tb is calculated as trivalent, with its 4f electrons held in the core, so their moment and levels are left out. Its PAW file is pslibrary's, regenerated with an added f projector that was set by agreement with VASP.", "The gap in r²SCAN is typically 20 to 30% too narrow, by our tests."], "caution": "The crystal's structure or ground state is in some doubt; see the notes after the results.", "values": {"host_band_gap_eV": 2.31, "stable_charges": [0], "transition_levels": []}, "structure": {"cell": {"a": 4.074, "c": 19.484}, "sites": [["Li", "3a", 0, 0, 0], ["Tb", "3b", 0, 0, 0.5], ["Se", "6c", 0, 0, 0.2507]], "relaxed_in": "r²SCAN", "starting_structure": "a calculated one from the Materials Project"}, "ground_state": {"method": "r²SCAN", "program": "our DFT code", "energy_above_hull_meV_per_atom": 0, "magnetic_order_without_4f_moments": "none"}, "notes_on_the_results": {"notes": ["VASP then ran HSE06 on one of the defect's structures and on the perfect cell, with the atoms held. Those are the states that were stable in r²SCAN or might become so, and the hybrid hasn't tested any other charge. The valence-band top is the perfect cell's highest level, moved by r²SCAN's step from its k-point to the true top, and the gap of 2.3 eV is HSE06's by our DFT code. The 4f electrons of Tb are held in the core, so any band edge, level or trapping that they would bring is left out.", "The defect is neutral at every Fermi level, with no level found in the gap. No positive state was found to be stable in the gap. No negative state was found to be stable in the gap.", "Counting from the valence-band top, the study from r²SCAN's energies, in the same gap, has no level in the gap.", "At a charge of 0, it has 6 Se at 2.90 Å, where Tb had 6 Se at 2.87 Å.", "The remaining notes are on the crystal's structure and ground state.", "Learned potentials relaxed some other structures of this formula and put them higher, and DFT didn't calculate them, so one may still be lower."]}, "run_times": {"this_property": ["Our DFT code, r²SCAN single point (4 atoms, 108 k-points): 7 s on 4 vCPUs (AMD EPYC).", "Our DFT code, HSE06 single point with band energies (4 atoms, 108 k-points, bands at 1 k-point): 25 s on 16 vCPUs (AMD EPYC).", "Our DFT code, r²SCAN single point with band energies (4 atoms, 196 k-points, bands at 4 k-points): 8 s on 4 vCPUs (AMD EPYC).", "Our DFT code, r²SCAN DFPT Γ-point phonons, permittivity and Born charges with their ground state (4 atoms, 108 k-points, 864-point k-mesh for the field's response in a reduced basis, 1,176-point k-mesh for the sum of the electric susceptibility): 3.1 min on 4 vCPUs (Intel Xeon 6975P-C).", "Our DFT code, r²SCAN DFPT Γ-point phonons with their ground state (4 atoms, 392 k-points): 1.7 min on 4 vCPUs (Intel Xeon 6975P-C).", "pydefect, finite-size charge corrections, 13 runs: 2 to 3 s each on 4 vCPUs (Intel Xeon), summing to 29 s.", "Its runs, timed or not, include those on the perfect crystal, and the semilocal search for the defect's structures."]}}